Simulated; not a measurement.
{"formula": "CsLiHgS2", "space_group": "Cmme", "property": "point defect", "of": {"defect": "Cs on Hg's site"}, "method": {"name": "HSE06 supercell at one k-point, with the atoms held where r²SCAN+rVV10 left them after a search in PBEsol, and corrected for its size", "program": "VASP 6.6.1, with our DFT code for the band gap and the permittivities, and pydefect 0.10.1 for the correction", "known_error": "This sort of defect wasn't checked systematically, but donors' levels deeper than 0.1 eV were 0.3 eV from measured ones on average, and anion vacancies' 0.5 eV; it binds localised holes less deeply than our study in r²SCAN, by up to 2 eV in the widest gaps."}, "notes": ["Charges from +1 to −1 were calculated, in a supercell of 50 atoms whose images lie 9.9 Å apart. There, at one mean-value k-point, away from Γ, VASP relaxed ten defect structures with PBEsol, and then, with r²SCAN+rVV10, the best at each charge that the defect held. A relaxation stops, often at its first step in the second functional, once it is predicted to gain under 4 meV more in the first or 8 meV in the second, and that gain is counted. One that runs out of steps may have up to 50 meV left. The size correction (after Kumagai and Oba) uses a static permittivity of 7.2 to 9.1 by axis.", "This Cs has no valence electron left to give once the defect's charge is −1, so at +1 the further holes are on the host's atoms. Only the nearest neighbours are listed, so longer bonds may be left out.", "The remaining notes are on the crystal's structure and ground state.", "The gap in r²SCAN+rVV10 is typically 20 to 30% too narrow, by our tests.", "With spin–orbit coupling a gap in r²SCAN+rVV10 is usually too narrow, so it needn't be nearer the real one than the gap without."], "caution": "Some of these results are doubtful; see the notes after them.", "values": {"host_band_gap_eV": 3.49, "stable_charges": [1, 0, -1], "transition_levels": [{"charges": "+1/0", "above_valence_band_eV": 0.47, "below_conduction_band_eV": 3.02}, {"charges": "0/-1", "above_valence_band_eV": 1.51, "below_conduction_band_eV": 1.98}]}, "structure": {"cell": {"a": 6.146, "b": 14.265, "c": 6.137}, "sites": [["Cs", "4g", 0, 0.25, 0.26], ["Li", "4a", 0.25, 0, 0], ["Hg", "4d", 0, 0, 0.5], ["S", "8m", 0, 0.1057, 0.7886]], "relaxed_in": "r²SCAN+rVV10", "starting_structure": "a guess, made by putting other elements into another crystal's structure, and relaxing or resizing it with learned potentials"}, "ground_state": {"method": "r²SCAN+rVV10", "program": "our DFT code", "energy_above_hull_meV_per_atom": 0, "magnetic_order": "none"}, "notes_on_the_results": {"notes": ["VASP then ran HSE06 on four of the defect's structures and on the perfect cell, with the atoms held. Those are the states that were stable in r²SCAN or might become so, and the hybrid hasn't tested any other charge. The valence-band top is the perfect cell's highest level, moved by r²SCAN's step from its k-point to the true top, and the gap of 3.5 eV is HSE06's by our DFT code. These values leave out spin–orbit coupling, which narrows the ground state's gap by 0.20 eV.", "As the Fermi level rises through the gap, the defect's charge goes from +1 to 0, then −1. (+1/0) lies 0.47 eV above the valence-band top and 3.02 eV below the conduction-band bottom. (0/−1) lies 1.51 eV above the valence-band top and 1.98 eV below the conduction-band bottom.", "Counting from the valence-band top, the study from r²SCAN+rVV10's energies, in the same gap, has (+1/0) unsettled at 0.18 eV; (0/−1) at 2.00 eV. That study's energy at a charge of 0 isn't plain r²SCAN's, whose self-interaction tends to spread a carrier. The trapped hole's energy is taken from its orbital, as calculated in the same structure without that carrier.", "At a charge of −1, it has 5 S at 3.06 to 3.65 Å, 2 Li at 3.17 to 3.24 Å, 1 Cs at 3.31 Å and 2 Hg at 3.34 to 3.43 Å, where Hg had 2 S at 2.33 Å, 2 Hg at 3.07 Å and 1 Li at 3.43 Å, and lies 1.3 Å off the site, and one Cs atom has moved 0.8 Å away from the defect's site. At a charge of 0, with one unpaired electron and 80% of the atoms' spin on two S, it has 2 S at 2.89 Å and 2 Hg at 3.29 Å, where Hg had 2 S at 2.33 Å and 2 Hg at 3.07 Å. At a charge of +1, it has 2 S at 2.63 Å, where Hg had 2 S at 2.33 Å.", "With self-interaction taken out, the study in r²SCAN traps a hole 2.00 eV from the valence-band top, at a charge of 0. Methods can differ by half an eV or more on such a carrier, even on one structure.", "In the study in r²SCAN, the last hole at a charge of +1 is bound hardly more deeply, if at all, than one that traps itself in the perfect crystal, which gains 0.19 eV with its self-interaction avoided. So it may belong or pass to the host, and that charge may not be stable. HSE06 often makes so wide a gap too narrow, by a few tenths of an eV or, in the widest, by over 2 eV, so levels may lie further from one edge or both than is given, and one just inside the true gap may be missed.", "The remaining notes are on the crystal's structure and ground state.", "Learned potentials relaxed some other structures of this formula and put them higher, and DFT didn't calculate them, so one may still be lower."]}, "run_times": {"this_property": ["Our DFT code, r²SCAN single point, 2 runs (10 atoms): 8 s (36 k-points) and 15 s (144 k-points) on 4 vCPUs (Intel Xeon).", "Our DFT code, r²SCAN single point with band energies, 4 runs (10 atoms): from 5 s (90 k-points, bands at 4 k-points) to 22 s (36 k-points, bands at 64 k-points) on 4 vCPUs, summing to 54 s.", "Our DFT code, HSE06 single point with band energies (10 atoms, 36 k-points, bands at 4 k-points): 46 s on 16 vCPUs (AMD EPYC).", "Our DFT code, r²SCAN DFPT Γ-point phonons, permittivity and Born charges with their ground state (10 atoms, 36 k-points, further k-points of its own for the field's response): 15 s on 16 vCPUs (AMD EPYC).", "pydefect, finite-size charge corrections, 16 runs: 1 to 3 s each on 4 vCPUs (AMD EPYC), summing to 32 s.", "Its runs, timed or not, include those on the perfect crystal, and the semilocal search for the defect's structures."]}}